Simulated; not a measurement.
{"formula": "Ca2Pd3PtAs4", "space_group": "P-4m2", "property": "band gap", "method": {"name": "HSE06, without phonons or spin–orbit coupling, but for the values that name the coupling", "program": "dft", "known_error": "In our tests HSE06 closed several narrow gaps, of up to 0.3 eV, and an optical one of 0.75 eV. A zero can also be false where the real crystal has a lower symmetry."}, "structure": {"cell": {"a": 4.366, "c": 10.039}, "sites": [["Ca", "2g", 0, 0.5, 0.2497], ["Pd", "1a", 0, 0, 0], ["Pd", "2g", 0, 0.5, 0.626], ["Pt", "1b", 0.5, 0.5, 0], ["As", "1c", 0.5, 0.5, 0.5], ["As", "1d", 0, 0, 0.5], ["As", "2g", 0, 0.5, 0.8679]], "relaxed_in": "r²SCAN", "starting_structure": "a calculated one from the Alexandria database"}, "values": {"band_gap_eV": 0.0, "band_gap_with_spin_orbit_eV": 0.0}, "ground_state": {"method": "r²SCAN", "program": "dft", "energy_above_hull_meV_per_atom": 93, "band_gap_eV": 0.0, "band_gap_with_spin_orbit_eV": 0.0, "magnetic_order": "none"}, "notes_on_the_results": {"notes": ["When HSE06 is made self-consistent with spin–orbit coupling, there is still no gap."]}, "run_times": {"this_property": ["HSE06 single point with band energies (10 atoms, 72 k-points, bands at 3 k-points): 28 s on 16 vCPUs (AMD EPYC).", "r²SCAN+SOC single point with band energies (10 atoms, 144 k-points, with a search for the band edges over many further k-points): 18 s on 16 vCPUs (AMD EPYC).", "HSE06+SOC single point with band energies (10 atoms, 72 k-points, bands at 1 k-point): 98 s on 32 vCPUs (AMD EPYC).", "Together these used 65 vCPU-minutes."]}}